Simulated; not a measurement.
{"formula": "Cs3LaBr6", "space_group": "C2/c", "property": "spin–orbit splittings at the band edges", "method": {"name": "r²SCAN with spin–orbit coupling", "program": "dft", "known_error": "In our tests on 11 semiconductors with no atom heavier than tellurium, r²SCAN's split-off energies were typically 5% under the measured ones (in Carrier and Wei, arXiv:cond-mat/0403409), while its gaps are usually too narrow, and its spin splittings have had only one test against measurement (Sakano et al., arXiv:1205.3005)."}, "notes": ["The bands, and so the gap, were made self-consistent with spin–orbit coupling, with no atom moved.", "The crystal has an inversion, which with time reversal keeps every level twofold, so no band's spins are split.", "Coordinates of k are in the reciprocal axes of the conventional cell.", "The remaining notes are on the crystal's structure and ground state.", "The gap of a halide in r²SCAN+rVV10 is typically 25 to 35% too narrow, by our tests."], "caution": "The crystal's structure or ground state is in some doubt; see the notes after the results.", "structure": {"cell": {"a": 28.416, "b": 8.59, "c": 13.624, "beta": 98.93}, "sites": [["Cs", "8f", 0.049, 0.2054, 0.9221], ["Cs", "8f", 0.1565, 0.1835, 0.6449], ["Cs", "8f", 0.159, 0.3238, 0.2961], ["La", "4c", 0.25, 0.25, 0], ["La", "4e", 0, 0.2985, 0.25], ["Br", "8f", 0.058, 0.2597, 0.4433], ["Br", "8f", 0.0606, 0.0561, 0.1798], ["Br", "8f", 0.0599, 0.444, 0.6991], ["Br", "8f", 0.1725, 0.038, 0.9171], ["Br", "8f", 0.17, 0.4511, 0.0308], ["Br", "8f", 0.2495, 0.1085, 0.197]], "relaxed_in": "r²SCAN+rVV10", "starting_structure": "a calculated one from the Materials Project"}, "values": {"r²SCAN_gap_without_the_coupling_eV": 4.39, "r²SCAN_gap_with_the_coupling_eV": 4.27, "valence_top_at": "zone-boundary point k = (1, 0, 0)", "conduction_bottom_at": "zone-boundary point k = (0.5, 0.5, −0.5)", "valence_spin_splitting_meV": 0, "valence_spin_splitting_coefficient_α_eV_Å": 0, "conduction_spin_splitting_meV": 0, "conduction_spin_splitting_coefficient_α_eV_Å": 0}, "ground_state": {"method": "r²SCAN+rVV10", "program": "dft", "energy_above_hull_meV_per_atom": 16, "magnetic_order": "none"}, "notes_on_the_results": {"notes": ["Without the coupling, neither edge is a threefold level that lies clear of the other bands, so no split-off energy is given.", "The remaining notes are on the crystal's structure and ground state.", "Another structure of this formula, one built by analogy with a form of Cs₃LaI₆, in space group P4_2/m, lies 5 meV per atom below the crystal."]}, "run_times": {"this_property": ["r²SCAN single point (40 atoms, 6 k-points): 27 s on 4 vCPUs (AMD EPYC).", "r²SCAN single point (40 atoms, 24 k-points): 18 s on 16 vCPUs (AMD EPYC).", "r²SCAN single point with band energies, 2 runs (40 atoms, 6 k-points): 40 s (bands at 27 k-points) and 40 s (bands at 28 k-points) on 16 vCPUs (AMD EPYC).", "r²SCAN+SOC single point with band energies (40 atoms, 6 k-points, with a search for the band edges over many further k-points): 68 s on 16 vCPUs (AMD EPYC).", "Together these used 46 vCPU-minutes."]}}